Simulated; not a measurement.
{"formula": "LaIrZn2", "space_group": "R3m", "property": "Mössbauer parameters", "of": {"nucleus": "193Ir"}, "method": {"name": "r²SCAN", "program": "dft", "known_error": "These runs use's own PAW data, which differ from the ground state's."}, "notes": ["Spin–orbit coupling is left out, which can move the gradients at and beside Ir. In our tests it moved some heavy elements' by next to nothing, and Bi's in Bi₂Se₃ by over half."], "caution": "The crystal's structure or ground state is in some doubt; see the notes after the results.", "structure": {"cell": {"a": 4.367, "c": 15.096}, "sites": [["La", "3a", 0, 0, 0], ["Ir", "3a", 0, 0, 0.199], ["Zn", "3a", 0, 0, 0.5241], ["Zn", "3a", 0, 0, 0.8021]], "relaxed_in": "r²SCAN", "starting_structure": "a calculated one from the Alexandria database"}, "values": {"sites": {"Ir": {"isomer_shift_mm_per_s": 1.16, "quadrupole_splitting_mm_per_s": 3.96, "Vzz_1e21_V_per_m2": 25.7, "asymmetry": 0, "Vzz_axis": "along c"}}}, "ground_state": {"method": "r²SCAN", "program": "dft", "energy_above_hull_meV_per_atom": 76, "magnetic_order": "none"}, "notes_on_the_results": {"notes": ["The parameters are for atoms at rest. Velocities are for the γ ray of 73 keV. The splitting has the sign of eQVzz, for the ground level's tabulated quadrupole moment Q of +751 mb (Stone, IAEA, INDC(NDS)-0833, 2021).", "By Löwdin's projections in the DFT code, Ir's d orbitals hold 8.45 electrons, and dxy + dx²−y² − (dxz + dyz)/2 − dz² is −0.03, with z along the axis of Vzz. These counts move charge from anions to cations, so they compare only between sites with like neighbours, and to about 0.03 electron. A positive imbalance makes Vzz more positive, but uneven p orbitals, which aren't counted, often outweigh it.", "The isomer shift is against Ir metal, from the density at the nucleus by a straight line that is fitted to the measured shifts of 7 sites. So few sites make the known error itself unsure, and five of them are complex ions, which we calculated in salts of our own choice.", "The remaining notes are on the crystal's structure and ground state.", "The crystal lies 76 meV per atom above another structure of this formula, one from Alexandria in space group Pnma."]}, "run_times": {"this_property": ["r²SCAN single point with electric field gradients (4 atoms, 16,000 k-points): 5.9 min on 4 vCPUs (Intel Xeon).", "r²SCAN single point with electric field gradients on a coarser k-mesh as a check (4 atoms, 5,400 k-points): 31 s on 4 vCPUs (Intel Xeon).", "r²SCAN single point (4 atoms, 2,700 k-points): 55 s on 4 vCPUs (Intel Xeon).", "Together these used 29 vCPU-minutes."]}}